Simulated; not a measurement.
{"formula": "Sr2Pd3InGa4", "space_group": "P-4m2", "property": "relaxed structure and formation energy", "method": {"name": "r²SCAN", "program": "dft", "known_error": "On alloys and other crystals with few anions or none in our tests, it missed measured formation enthalpies by 0.05 eV per atom and volumes by 1.5% on average. Its competing phases and elements may have used any of our builds. Put on one zero, their energies agreed within 0.13 meV per atom in nine of ten, but about one magnetic run in fifty ended in another state."}, "notes": ["A learned potential took the relaxation's first steps, and DFT finished it. No distortion of lower symmetry was looked for, except any that an order of spins or orbitals brings, so the crystal may be unstable against one.", "The hull is built from a list of measured and predicted phases of these elements, in the same method. Most of those were relaxed by a learned potential and then loosely by DFT, which in a few left the potential's cell as it was.", "In our tests the cohesive energies of 22 transition metals missed by 0.4 eV per atom on average, and a compound carries its elements' errors in proportion.", "The states at the Fermi level are averaged over about 0.1 eV.", "A label such as Pd1 counts that element's sites, in the structure's order.", "Our list of phases has no other structure of this formula, so none was compared."], "values": {"formation_energy_eV_per_atom": -0.665, "energy_above_hull_meV_per_atom": 49, "cohesive_energy_eV_per_atom": 3.63, "band_gap_eV": 0.0, "states_at_fermi_level_per_eV_per_atom": 0.55, "unenhanced_sommerfeld_coefficient_mJ_per_K2_per_mol_of_atoms": 1.31, "density_g_per_cm3": 7.07, "volume_Å3_per_atom": 20.86, "magnetic_order": "none", "dimensions_of_bonding": 3, "is_polar": false, "nearest_neighbours_Å": {"Pd–Ga": 2.54, "In–Ga": 2.7, "Sr–Ga": 3.33}, "neighbours": {"Sr": "8 Ga (4 at 3.33 and 4 at 3.43 Å), 6 Pd (4 at 3.38 and 2 at 3.54 Å) and 2 In at 3.54 Å", "Pd1": "4 Ga at 2.70 Å, 4 In at 3.10 Å and 4 Sr at 3.54 Å [distorted cuboctahedron]", "Pd2": "5 Ga (1 at 2.54 and 4 at 2.55 Å) and 4 Sr at 3.38 Å", "In": "4 Ga at 2.70 Å, 4 Pd at 3.10 Å and 4 Sr at 3.54 Å [distorted cuboctahedron]", "Ga1 and Ga2": "4 Pd at 2.55 Å, 4 Ga at 3.10 Å and 4 Sr at 3.43 Å", "Ga3": "3 Pd (1 at 2.54 and 2 at 2.70 Å), 2 In at 2.70 Å and 4 Sr at 3.33 Å"}, "lowest_mixture_of_other_formulas": [{"formula": "SrPdGa3", "space_group": "Cmcm", "share_of_atoms": 0.417, "formation_energy_eV_per_atom": -0.659, "structure_is_from": "the Materials Project"}, {"formula": "SrPd3Ga2", "space_group": "P6/mmm", "share_of_atoms": 0.4, "formation_energy_eV_per_atom": -0.812, "structure_is_from": "OQMD"}, {"formula": "SrIn2", "space_group": "P6_3/mmc", "share_of_atoms": 0.15, "formation_energy_eV_per_atom": -0.621, "structure_is_from": "the Materials Project"}, {"formula": "PdGa", "space_group": "P2_13", "share_of_atoms": 0.033, "formation_energy_eV_per_atom": -0.656, "structure_is_from": "the Materials Project"}], "energy_above_that_mixture_meV_per_atom": 49}, "structure": {"cell": {"a": 4.389, "c": 10.825}, "sites": [["Sr", "2g", 0, 0.5, 0.2562], ["Pd", "1a", 0, 0, 0], ["Pd", "2g", 0, 0.5, 0.6205], ["In", "1b", 0.5, 0.5, 0], ["Ga", "1c", 0.5, 0.5, 0.5], ["Ga", "1d", 0, 0, 0.5], ["Ga", "2g", 0, 0.5, 0.8551]], "relaxed_in": "r²SCAN", "before_relaxation": {"source": "a calculated one from the Alexandria database", "space_group": "P-4m2", "cell": {"a": 4.39, "c": 11.09}, "sites": [["Sr", "2g", 0, 0.5, 0.2572], ["Pd", "1a", 0, 0, 0], ["Pd", "2g", 0, 0.5, 0.6231], ["In", "1b", 0.5, 0.5, 0], ["Ga", "1c", 0.5, 0.5, 0.5], ["Ga", "1d", 0, 0, 0.5], ["Ga", "2g", 0, 0.5, 0.8544]]}}, "notes_on_the_results": {"notes": ["The formation energy is relative to fcc Sr (ferromagnetic in r²SCAN, unlike the real metal; the moments lower that metal by about 8 meV per Sr atom), fcc Pd (ferromagnetic in r²SCAN, unlike the real metal; the moments lower that metal by about 10 meV per Pd atom), tetragonal In and α-Ga.", "No lower state came from starting with parallel spins."]}, "run_times": {"relaxation_and_ground_state": ["The learned potential PET-MAD, first guess at the structure, which DFT may not use (10 atoms): 12 s on 4 vCPUs (AMD EPYC).", "r²SCAN single point, 5 runs (10 atoms): from 13 s (144 k-points, light settings) to 29 s (432 k-points) on 4 vCPUs (AMD EPYC), summing to 1.7 min.", "r²SCAN relaxation (10 atoms, 196 k-points, 4 steps): 10 s on 16 vCPUs (AMD EPYC).", "r²SCAN single point with band energies (10 atoms, 256 k-points, bands at 121 k-points): 17 s on 16 vCPUs (AMD EPYC).", "Together these used 15 vCPU-minutes."]}}